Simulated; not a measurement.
{"formula": "AgScTe2", "space_group": "P-3m1", "property": "infrared spectrum", "method": {"name": "r²SCAN+rVV10, from the harmonic vibrations at Γ and the Born charges, with the response to a field in r²SCAN", "program": "dft", "known_error": "In our tests of r²SCAN on 200 measured infrared and Raman lines of 41 crystals, half of the frequencies were within 1.6% and nine in ten within 7%, soft ones worst, but no intensity was compared with a measurement."}, "notes": ["By symmetry, the optical modes are A1g + Eg, seen in Raman spectra alone; and 2A2u + 2Eu, seen in infrared spectra alone.", "Only a few kinds of bond are examined in naming a mode's motion, so it may also stretch others.", "The lines are at their harmonic, transverse frequencies. Stability away from Γ wasn't calculated. Intensities are areas, averaged over directions and for a mole of the formula as it's written. A relative one has the largest as 100, and is null where symmetry forbids the line. Brackets give the direction of the field that is absorbed. Only the main shares of the kinetic energy are given.", "The remaining notes are on the crystal's structure and ground state.", "r²SCAN+rVV10 puts Cu's and Ag's filled d levels too high, so such a compound's gap is typically 0.6 to 1.1 eV too narrow, and can close.", "With spin–orbit coupling a gap in r²SCAN+rVV10 is usually too narrow, so it needn't be nearer the real one than the gap without."], "caution": "Some of these results are doubtful; see the notes after them.", "structure": {"cell": {"a": 4.185, "c": 6.857}, "sites": [["Ag", "1a", 0, 0, 0], ["Sc", "1b", 0, 0, 0.5], ["Te", "2d", "1/3", "2/3", 0.2563]], "relaxed_in": "r²SCAN+rVV10", "starting_structure": "a calculated one from the Alexandria database"}, "values": {"infrared_active_lines": 4, "strongest_line_cm-1": 164, "its_intensity_km_per_mol": 1240, "total_intensity_km_per_mol": 1559, "highest_polar_longitudinal_frequency_cm-1": 250, "lines": [{"frequency_cm-1": 60, "symmetry": "Eu (⊥ c)", "relative_intensity": 3, "raman_active": false, "kinetic_energy": "Ag 73%, Te 20%", "motion": "stretches Ag–Te"}, {"frequency_cm-1": 81, "symmetry": "A2u (∥ c)", "relative_intensity": 5, "raman_active": false, "kinetic_energy": "Ag 73%, Te 26%", "motion": "stretches Ag–Te"}, {"frequency_cm-1": 101, "symmetry": "Eg", "relative_intensity": null, "raman_active": true, "kinetic_energy": "Te 100%"}, {"frequency_cm-1": 133, "symmetry": "A1g", "relative_intensity": null, "raman_active": true, "kinetic_energy": "Te 100%"}, {"frequency_cm-1": 164, "symmetry": "Eu (⊥ c)", "relative_intensity": 100, "raman_active": false, "kinetic_energy": "Sc 82%, Te 18%", "motion": "stretches Sc–Te"}, {"frequency_cm-1": 233, "symmetry": "A2u (∥ c)", "relative_intensity": 18, "raman_active": false, "kinetic_energy": "Sc 88%", "motion": "stretches Sc–Te"}]}, "ground_state": {"method": "r²SCAN+rVV10", "program": "dft", "energy_above_hull_meV_per_atom": 4, "magnetic_order": "none"}, "notes_on_the_results": {"notes": ["The Born charges, as means over directions and each element's atoms, are 1.75 for Ag, 4.00 for Sc and −2.88 for Te. A line's dipole needn't follow from the mean Born charges, since their principal values run from 2.82 to 4.60 for Sc.", "Spin–orbit coupling more than halves the gap in r²SCAN+rVV10, so these values, which leave it out, may be far off."]}, "run_times": {"this_property": ["r²SCAN+rVV10 finite-difference Γ-point phonons with their ground state (4 atoms, 288 k-points): 9 s on 16 vCPUs (AMD EPYC).", "r²SCAN DFPT permittivity and Born charges with their ground state (4 atoms, 288 k-points, 972-point k-mesh for the density and further k-points of its own for the field's response): 1.9 min on 4 vCPUs (AMD EPYC).", "Together these used 10 vCPU-minutes."]}}